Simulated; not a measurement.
{"formula": "VF4", "space_group": "Pbam", "property": "effective masses", "method": {"name": "r²SCAN+U+rVV10 without spin–orbit coupling or phonons, as the bare bands' conductivity masses, averaged over each edge's carriers at 300 K", "program": "The DFT code and BoltzTraP2 26.3.1"}, "notes": ["A carrier's mass is the harmonic mean over directions.", "The distance to the next band is the least at one k-point, among the states within 0.1 eV of the edge.", "A density-of-states mass is that of one band with both spins which would hold as many carriers.", "The moments are held in their order, which a real crystal may have lost at 300 K. Another order, even of nearly the same energy, can halve or double a heavy mass.", "Values are capped at 50 mₑ. A heavier mass is only rough, and the interpolation's noise can make it far too light.", "These masses can depend strongly on the U, and with the same U two codes differed by a quarter in one of our tests. Real carriers in such a crystal may hop as small polarons, which are left out.", "Coordinates of k are in the reciprocal axes of the conventional cell.", "The remaining notes are on the crystal's structure and ground state.", "In our tests on five chlorides and bromides, the gap in r²SCAN with a U was up to 1.5 eV too narrow. We have tested no fluoride, whose gap may be several eV too narrow.", "r²SCAN+U+rVV10 can choose the wrong magnetic order, or give one to a crystal that really has none.", "A U can give moments to a compound with one d electron that really has none, as it does the metal SrVO₃, and VO₂, whose ions really pair."], "caution": "Some of these results are doubtful; see the notes after them.", "values": {"electron_mass_mₑ": 27, "electron_masses_by_direction_mₑ": {"along c": 14, "along a": 30, "along b": "over 50"}, "electron_density_of_states_mass_mₑ": 21, "effective_density_of_conduction_states_at_300_K_per_cm3": 2.3e+21, "conduction_bottom_at": "near k = (0.43, 0, 0.5)", "distance_to_the_next_conduction_band_of_its_spin_eV": 0.0, "distance_to_the_conduction_bottom_of_the_other_spin_eV": 0.7, "hole_mass_mₑ": 8.1, "hole_masses_by_direction_mₑ": {"along c": 2.8, "along a": "over 50", "along b": "over 50"}, "hole_density_of_states_mass_mₑ": 20, "effective_density_of_valence_states_at_300_K_per_cm3": 2.3e+21, "valence_top_at": "near k = (0.5, 0.42, 0.18)", "distance_to_the_next_valence_band_of_its_spin_eV": 0.0, "distance_to_the_valence_top_of_the_other_spin_eV": 1.99}, "structure": {"cell": {"a": 4.531, "b": 8.85, "c": 3.025}, "sites": [["V", "2a", 0, 0, 0], ["F", "4g", 0.2108, 0.3718, 0], ["F", "4h", 0.1759, 0.1031, 0.5]], "relaxed_in": "r²SCAN+U+rVV10 (U = 1 eV on V)", "starting_structure": "a calculated one from the Materials Project"}, "ground_state": {"method": "r²SCAN+U+rVV10", "program": "dft", "energy_above_hull_meV_per_atom": 50, "magnetic_order": "ferromagnetic", "kind_of_order_is_decided_in_this_method": false}, "notes_on_the_results": {"notes": ["Electrons, whose edge lies at a point near k = (0.43, 0, 0.5): 14.3 mₑ along c, 30.3 along a and 110 along b, with a harmonic mean of 26.9. Their density-of-states mass, that of one band with both spins which would hold as many carriers as all their valleys do, is 20.5 mₑ. At the edge's own wavevector, the next band of its spin lies 0.02 eV higher. Among the states within 0.1 eV of the edge, that vertical distance falls to zero. The other spin's edge lies about 0.70 eV higher.", "The valence band comes within 0.02 eV of its top at a point near k = (0.45, 0.06, 0.18) too.", "Holes, whose edge lies at a point near k = (0.5, 0.42, 0.18): 2.76 mₑ along c, 100 along a and 2400 along b, with a harmonic mean of 8.07. Their band comes within 0.02 eV of that edge at a point near k = (0.45, 0.06, 0.18). Their density-of-states mass, that of one band with both spins which would hold as many carriers as all their valleys do, is 20.3 mₑ. Two bands of one spin meet at the edge, to within 5 meV. The other spin's edge lies about 1.99 eV lower.", "The gap of these bands, 2.17 eV, is well under HSE06's, 4.00, but HSE06 can overstate the gaps of such compounds, so either may be the nearer.", "The remaining notes are on the crystal's structure and ground state.", "The crystal lies 50 meV per atom above another structure of this formula, a measured one (COD 1539645) in space group P2_1/c.", "The magnetic order is undecided, since the lowest states are too close to rank with confidence."], "on_the_method": {"known_error": "We have no test on magnets or on bands as narrow as its electrons' and holes', whose masses depend strongly on the functional and the U, and whose real carriers often hop as small polarons."}}, "run_times": {"this_property": ["r²SCAN+U+rVV10 single point with band energies, 6 runs (10 atoms, 336 k-points, spin-polarised): from 7 s (bands at 2 k-points) to 18 s (bands at 320 k-points) on 16 vCPUs, summing to 73 s.", "BoltzTraP2, band interpolation and Boltzmann transport (10 atoms, 6 bands, 344 irreducible k-points): 10 s on 4 vCPUs (AMD EPYC).", "Together these used 20 vCPU-minutes."]}}